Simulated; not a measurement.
{"formula": "Rb2MgF4", "space_group": "I4/mmm", "property": "large polarons", "method": {"name": "r²SCAN, by Fröhlich's model and Feynman's solution of it, from the band masses, the Born charges and the vibrations at Γ", "program": "dft", "known_error": "In our tests on six simple semiconductors and halides, the electrons' coupling lay within 20% of the value that follows from measurements in five (listed by Devreese, arXiv:cond-mat/0004497) and was half of it in CuCl (whose measured phonon we took from memory), and holes, edges of d or f bands and compounds of Pb, Bi or Po weren't tested."}, "notes": ["Masses are in electron masses, at the polar phonons' energy from each band edge, and α is the Fröhlich coupling. The model leaves out short-range forces, which can trap a carrier whatever its α.", "Here k is in the reciprocal vectors of the cell that is given.", "The remaining notes are on the crystal's structure and ground state.", "The gap of a halide in r²SCAN is typically 25 to 35% too narrow, by our tests."], "caution": "Some of these results are doubtful; see the notes after them.", "structure": {"cell": {"a": 4.052, "c": 13.791}, "sites": [["Rb", "4e", 0, 0, 0.3513], ["Mg", "2a", 0, 0, 0], ["F", "4c", 0, 0.5, 0], ["F", "4e", 0, 0, 0.1446]], "relaxed_in": "r²SCAN", "starting_structure": "a calculated one from the Materials Project"}, "values": {"electron_frohlich_coupling": 4.01, "electron_polaron_binding_meV": 178, "electron_polaron_mass_m_e": 1.3, "hole_frohlich_coupling": null, "hole_polaron_binding_meV": null, "hole_polaron_mass_m_e": null, "mean_longitudinal_polar_phonon_meV": 42}, "ground_state": {"method": "r²SCAN", "program": "dft", "energy_above_hull_meV_per_atom": 0, "magnetic_order": "none"}, "notes_on_the_results": {"notes": ["ε∞ is 2.08 and ε₀ is 5.65, and 1/ε∞ − 1/ε₀, as a mean over directions, is 0.304. The longitudinal polar modes that screen most lie between 21 and 62 meV.", "Electrons, at Γ: the conductivity mass is 0.51, and α uses ⟨√m⟩² = 0.51. Summed over the polar modes, α is 4.01, and with a mean phonon of 42 meV the length √(ħ/2mω) is 13.3 Å. The polaron is bound by 178 meV, and its mass is 1.3.", "Holes, at the zone-boundary point k = (0.5, 0.5, 0): the conductivity mass is 5.5, and α uses ⟨√m⟩² = 8.8, over 2 bands. Summed over the polar modes, α is 16.57, and with a mean phonon of 42 meV the length √(ħ/2mω) is 3.2 Å. The polaron is bound by 1340 meV, and its mass is 14000. With the band's anisotropy, the coupling is taken to add to the polaron's mass as α = 19.44 would in a round band. The bands' mixing, which is left out, would make the polaron heavier. By direction and band, the masses run from about 1.9 to 70 or more, so one mass stands for them only roughly. The polaron's binding and mass are unsure, since so strongly coupled a carrier may well trap itself and hop, which a large polaron's model doesn't describe. None of these numbers for the holes counts as a value, since in r²SCAN another valley at a point near k = (0.31, 0, 0), or a flat stretch of the band, lies within 0.05 eV of their edge, and the model leaves that out."]}, "run_times": {"this_property": ["r²SCAN DFPT Γ-point phonons, permittivity and Born charges with their ground state (7 atoms, 72 k-points, further k-points of its own for the field's response): 18 s on 4 vCPUs (AMD EPYC).", "r²SCAN single point with band energies, 5 runs (7 atoms, 72 k-points): from 4 s to 6 s (both of those: bands at 13 k-points) on 4 vCPUs (AMD EPYC), summing to 26 s.", "Together these used 2.9 vCPU-minutes."]}}